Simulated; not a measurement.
{"what": "The passage of one Pt atom through monolayer 1H-WSe₂ with O in place of one Se of the upper face.", "series": ["Metals through monolayer 1H-WSe₂ with O in place of one Se of the upper face (the metal changes)", "Pt through openings in monolayer 1H-WSe₂ (the opening changes)", "Pt through sheets with O in place of one chalcogen of the upper face (the sheet changes)"], "method": "Plane-wave PAW DFT in our DFT code, with a smooth cutoff about 570 eV, Gaussian smearing of 0.01 eV, a dipole correction and a search for lower electronic states at each minimum and top. Structures, and every value that names no other method, are from r²SCAN+rVV10 on Γ alone, at its own lattice constant. The values of HSE06+rVV10, rev-vdW-DF2, RPBE are single points at those structures, and not their own minima or saddles. HSE06's rVV10 has our DFT code's own fitted damping. RPBE has no dispersion. Each value under energies includes the change that r²SCAN+rVV10 gave on a Γ-centred 3×3 k-mesh. The periodic cell is neutral, with one guest, and the sheet free-standing, with no substrate, metal film or field. Energies are static, with no zero-point or thermal terms, and with collinear spin and no spin–orbit coupling.", "search": "The learned potential PET-MAD-S 1.6 proposed the structures: it dropped the atom on up to ten spots of each face (or of one, where they're alike) and put it at 16 random places in the sheet, all within 2.5 Å of the defect's middle, and relaxed 14 ways through, of which 3 had their minima relaxed in DFT. The minima and tops given here were then relaxed in r²SCAN+rVV10, with every atom free and the cell fixed, the tops by a climbing elastic band. The atom was also dropped into the widest channel in r²SCAN+rVV10 itself. The path is the lowest over all those hops, which may be joined through copies by symmetry. Hops that looked far lower than the highest weren't climbed. No path was tried on which the atom stays behind in place of one of the sheet's, so a lower route may exist.", "lab_check": "The barriers are unchecked, as we found no measured one for a metal's passage through a known opening. Against related measurements, mostly on supported sheets or bulk crystals, r²SCAN+rVV10 missed two of our marks. Taking a top under the free atom's energy plus 0.3 eV as passable, it gave 4 of 5 reported outcomes (3 of them inferred with DFT's help), but not the only one that was blocked, Au at bilayer silica. For K on graphene it gave a binding 46% (0.46 eV) stronger, and a height just over 7% lower, than those on graphite, against marks of 25% and 7%. It met our marks on 6 bond lengths in graphene's holes (1.2% off on average; 4 are EXAFS fits of N-doped carbon powders) and on adatoms' sites and magnetism (5 of 6 right, but not Co's site).", "known_errors": "The search can miss a lower path or minimum. A second one, with other random starts and twice the effort, moved 5 of 58 random cases' barriers by over 0.1 eV: one down by 0.4 eV (53%), and four up by 8 to 14%. Another learned potential led DFT to a barrier over 0.1 eV lower in 2 of 27 (by 4 to 5%), and to such a deeper minimum in 1 of 28 (by 7% of its binding). Cells about twice as large moved 10 barriers by 0.05 eV on average (1.5% of their mean, but 45% of the smallest), and their binding energies by up to 7%, though the cases that depend most on the k-mesh weren't among them. In 4 cases VASP, on the same structures, differed by up to 0.02 eV in the barrier (at most 8%) and up to 0.13 eV in the binding energy (29% of that one).", "definitions": "A minimum counts if the guest has pulled none of the sheet's atoms from its place and lies within 3.3 Å of the defect's axis, or else only where no other was found. A landing is the lowest such one that an atom dropped from that side relaxed into, which can lie within the sheet, or at which the proposed paths stopped at over 2.2 Å from the middle on that side, if the way from there has the same top. A barrier is the path's top over that landing, so it leaves out the energy to get away again afterwards. The binding energy is the free atom's and the empty sheet's, less that of the deepest minimum that counts, which needn't lie on the path. A height is over the sheet's middle plane, as that lies about the atom. The solid metal is fcc Pt.", "empty_sheet": {"cell": "W27Se53O1", "unstrained_lattice_constant_A": 3.299, "faces_are_alike": false, "widest_straight_channel_radius_to_the_nuclei_A": 1.84, "cell_moment_muB": {"r²SCAN+rVV10": 0.0, "HSE06+rVV10": 0.0, "rev-vdW-DF2": 0.0, "RPBE": 0.0}, "highest_filled_and_lowest_empty_level_from_the_upper_vacuum_eV": {"r²SCAN+rVV10": [-5.39, -3.72], "HSE06+rVV10": [-5.61, -3.57]}, "about": "This is the lowest form that was found from starts near the plain cut. One whose atoms have hopped to other sites could be lower.", "largest_move_as_the_opening_relaxed_A": 0.24}, "free_atom_moment_muB": {"r²SCAN+rVV10": 2.0, "HSE06+rVV10": 2.0, "rev-vdW-DF2": 2.0, "RPBE": 2.0}, "energies": {"barrier_from_above_eV": {"r²SCAN+rVV10": 2.24, "HSE06+rVV10": 2.16, "rev-vdW-DF2": 2.39, "RPBE": 2.82}, "barrier_from_below_eV": {"r²SCAN+rVV10": 2.47, "HSE06+rVV10": 2.39, "rev-vdW-DF2": 2.59, "RPBE": 3.04}, "binding_energy_eV": {"r²SCAN+rVV10": 2.7, "HSE06+rVV10": 2.57, "rev-vdW-DF2": 2.68, "RPBE": 1.77}, "top_over_the_free_atom_eV": {"r²SCAN+rVV10": -0.23, "HSE06+rVV10": -0.18, "rev-vdW-DF2": -0.09, "RPBE": 1.27}, "deepest_minimum_over_the_solid_metal_eV": {"r²SCAN+rVV10": 3.41}, "top_over_the_solid_metal_eV": {"r²SCAN+rVV10": 5.88}, "deepest_minimum_over_an_adatom_on_the_perfect_sheet_eV": {"r²SCAN+rVV10": -0.01, "HSE06+rVV10": 0.01, "rev-vdW-DF2": -0.02, "RPBE": -0.03}, "top_over_an_adatom_on_the_perfect_sheet_eV": {"r²SCAN+rVV10": 2.46, "HSE06+rVV10": 2.4, "rev-vdW-DF2": 2.58, "RPBE": 3.01}}, "agreement": {"barrier_from_above": "The 4 functionals span 0.66 eV (29% of r²SCAN+rVV10's value), and agree on the sign.", "binding_energy": "The 4 functionals span 0.93 eV (34% of r²SCAN+rVV10's value), and agree on the sign.", "top_over_the_free_atom": "The 4 functionals span 1.50 eV (652% of r²SCAN+rVV10's value), and differ in sign."}, "rates": {"about": "log₁₀ of the passages a second of an atom at the upper landing, by Arrhenius's law with an assumed, and not calculated, attempt frequency of 10¹³ per second. It leaves out getting away on the far side, and the atom's leaving by easier ways.", "at_100_C": {"r²SCAN+rVV10": -17.3, "HSE06+rVV10": -16.2, "rev-vdW-DF2": -19.3, "RPBE": -25.1, "spread_in_decades": 8.9}, "at_400_C": {"r²SCAN+rVV10": -3.8, "HSE06+rVV10": -3.2, "rev-vdW-DF2": -4.9, "RPBE": -8.1, "spread_in_decades": 4.9}}, "landing_from_above": {"height_A": 2.75, "nearest_neighbours_A": {"Se": [2.33, 2.33], "W": [2.72]}, "guest_hirshfeld_moment_muB": 0.0, "guest_bader_charge_e": -0.16, "largest_move_of_a_sheet_atom_A": 0.32, "cell_moment_muB": {"r²SCAN+rVV10": 0.0, "HSE06+rVV10": 0.0, "rev-vdW-DF2": 0.0, "RPBE": 0.0}, "highest_filled_and_lowest_empty_level_from_the_upper_vacuum_eV": {"r²SCAN+rVV10": [-5.19, -3.68], "HSE06+rVV10": [-5.47, -3.51]}}, "landing_from_below": {"height_A": -2.8, "nearest_neighbours_A": {"Se": [2.38, 2.4, 2.4], "W": [2.76]}, "guest_hirshfeld_moment_muB": 0.0, "guest_bader_charge_e": -0.17, "largest_move_of_a_sheet_atom_A": 0.26, "cell_moment_muB": {"r²SCAN+rVV10": 0.0, "HSE06+rVV10": 0.0, "rev-vdW-DF2": 0.0, "RPBE": 0.0}, "highest_filled_and_lowest_empty_level_from_the_upper_vacuum_eV": {"r²SCAN+rVV10": [-5.34, -3.78], "HSE06+rVV10": [-5.59, -3.58]}}, "top_of_the_path": {"height_A": -0.32, "nearest_neighbours_A": {"Se": [2.42, 2.43, 2.47], "W": [2.49, 2.62, 2.63]}, "guest_hirshfeld_moment_muB": 0.0, "guest_bader_charge_e": -0.35, "sheet_bonds_opened": ["Se–W from 2.55 to 3.76 Å", "Se–W from 2.53 to 4.15 Å"], "sheet_bonds_made": ["Se–W from 4.05 to 2.72 Å", "Se–W from 4.08 to 2.64 Å"], "largest_move_of_a_sheet_atom_A": 1.43, "cell_moment_muB": {"r²SCAN+rVV10": 0.0, "HSE06+rVV10": 0.0, "rev-vdW-DF2": 0.0, "RPBE": 0.0}, "highest_filled_and_lowest_empty_level_from_the_upper_vacuum_eV": {"r²SCAN+rVV10": [-4.67, -4.36], "HSE06+rVV10": [-4.91, -4.23]}, "energy_of_bending_the_sheet_alone_eV": 5.86}, "path": {"about": "From above to below, in r²SCAN+rVV10, without the finer mesh. Energies count from the landing from above, and the images' include the smearing's entropy.", "steps": [{"minimum_eV": 0.0, "height_A": 2.75, "nearest_neighbours_A": {"Se": [2.33, 2.33], "W": [2.72]}}, {"hop": "climbed", "top_eV": 0.65, "images_height_A": [2.75, 2.38, 1.83, 1.48, 1.19], "images_eV": [0.0, 0.37, 0.65, 0.44, 0.27], "images_cell_moment_muB": [0, 0, 0, 0, 0]}, {"minimum_eV": 0.27, "height_A": 1.19, "nearest_neighbours_A": {"W": [2.31, 2.67, 2.67], "Se": [2.36, 2.36, 2.65]}}, {"hop": "climbed", "top_eV": 2.01, "images_height_A": [1.19, 1.23, 0.74, 0.5, 0.15, 0.04], "images_eV": [0.27, 1.61, 1.84, 1.73, 2.01, 1.9], "images_cell_moment_muB": [0.0, 0.0, 0.0, 0.0, 0.0, 0.0], "its_dips_relaxed": [{"minimum_eV": 1.72, "height_A": 0.45, "nearest_neighbours_A": {"Se": [2.39, 2.4, 2.45], "W": [2.46, 2.72, 2.98, 2.99]}}]}, {"minimum_eV": 1.9, "height_A": 0.04, "nearest_neighbours_A": {"Se": [2.39, 2.4, 2.49, 2.53], "W": [2.44, 2.66, 2.69]}}, {"hop": "climbed", "top_eV": 2.21, "images_height_A": [0.04, -0.32, -0.69, -0.75, -1.08, -1.3], "images_eV": [1.9, 2.21, 1.92, 2.13, 0.93, 0.73], "images_cell_moment_muB": [0, 0, 0, 0, 0, 0], "its_dips_relaxed": [{"minimum_eV": 1.92, "height_A": -0.68, "nearest_neighbours_A": {"Se": [2.4, 2.46, 2.51, 2.6], "W": [2.58, 2.6, 2.61]}}]}, {"minimum_eV": 0.73, "height_A": -1.3, "nearest_neighbours_A": {"W": [2.3, 2.71, 2.73], "Se": [2.35, 2.36, 2.64]}}, {"hop": "climbed", "top_eV": 0.9, "images_height_A": [-1.3, -1.31, -1.85, -2.46, -2.8], "images_eV": [0.73, 0.73, 0.9, 0.36, -0.22], "images_cell_moment_muB": [0, 0, 0, 0, 0]}, {"minimum_eV": -0.22, "height_A": -2.8, "nearest_neighbours_A": {"Se": [2.38, 2.4, 2.4], "W": [2.76]}}], "crosses_this_far_from_the_axis_A": 3.0, "higher_paths_tops_eV": [2.3, 2.56]}, "structures": {"about": "Cartesian positions in Å, from r²SCAN+rVV10, of the guest and of 24 of the sheet's atoms about its way.", "cell": [[14.846, 8.572, 0.0], [-14.846, 8.572, 0.0], [0.0, 0.0, 17.0]], "empty": ["W 1.55 0.89 -0.09", "Se 3.20 0.01 1.63", "Se 3.30 0.01 -1.69", "Se -4.93 2.85 1.68", "Se -4.95 2.86 -1.65", "W -1.55 0.89 -0.09", "O 0.00 0.00 0.94", "Se 0.00 0.00 -1.90", "W -3.29 3.79 0.00", "Se -1.61 2.77 1.63", "Se -1.66 2.85 -1.69", "W 0.00 3.79 -0.03", "Se 1.61 2.77 1.63", "Se 1.66 2.85 -1.69", "Se 0.00 5.67 1.67", "W -3.28 -1.89 -0.03", "Se -1.59 -2.78 1.63", "Se -1.64 -2.86 -1.69", "W 0.00 -1.79 -0.09", "Se 1.59 -2.78 1.63", "Se 1.64 -2.86 -1.69", "W -4.93 0.96 0.00", "Se -3.20 0.01 1.63", "Se -3.30 0.01 -1.69"], "landing_from_above": ["Pt -1.64 0.95 2.78", "W 1.58 0.89 -0.09", "Se 3.23 0.00 1.62", "Se 3.29 0.01 -1.72", "Se -4.95 2.86 1.73", "Se -4.94 2.85 -1.62", "W -1.53 0.88 0.07", "O 0.10 -0.06 0.96", "Se -0.04 0.02 -1.84", "W -3.31 3.81 0.06", "Se -1.58 3.05 1.78", "Se -1.66 2.81 -1.57", "W 0.03 3.81 0.01", "Se 1.63 2.76 1.64", "Se 1.65 2.84 -1.69", "Se 0.03 5.73 1.67", "W -3.29 -1.93 0.01", "Se -1.58 -2.79 1.64", "Se -1.64 -2.85 -1.69", "W 0.02 -1.82 -0.09", "Se 1.62 -2.79 1.62", "Se 1.63 -2.86 -1.72", "W -4.95 0.96 0.06", "Se -3.43 -0.15 1.78", "Se -3.26 0.03 -1.57"], "landing_from_below": ["Pt -1.69 0.98 -2.99", "W 1.56 0.90 -0.12", "Se 3.19 0.01 1.63", "Se 3.34 0.01 -1.69", "Se -4.92 2.84 1.67", "Se -4.98 2.87 -1.67", "W -1.55 0.89 -0.24", "O -0.03 0.02 0.84", "Se 0.20 -0.11 -2.03", "W -3.32 3.80 -0.02", "Se -1.60 2.72 1.52", "Se -1.66 3.05 -1.79", "W 0.03 3.81 -0.06", "Se 1.60 2.76 1.61", "Se 1.68 2.86 -1.72", "Se 0.00 5.66 1.67", "W -3.29 -1.93 -0.06", "Se -1.59 -2.76 1.61", "Se -1.63 -2.89 -1.72", "W 0.00 -1.80 -0.12", "Se 1.58 -2.77 1.63", "Se 1.66 -2.90 -1.69", "W -4.95 0.97 -0.02", "Se -3.16 0.02 1.52", "Se -3.47 -0.09 -1.79"], "top_of_the_path": ["Pt -2.71 1.65 -0.45", "W 1.64 0.86 -0.11", "Se 3.25 -0.03 1.62", "Se 3.39 -0.02 -1.70", "Se -4.91 2.90 1.61", "Se -4.97 2.93 -1.65", "W -1.53 -0.53 -0.21", "O 0.18 -0.21 0.88", "Se 0.20 -0.13 -1.98", "W -3.32 4.17 -0.06", "Se -1.66 2.90 1.34", "Se -1.59 3.26 -1.89", "W 0.09 3.94 -0.08", "Se 1.56 2.74 1.61", "Se 1.68 2.83 -1.70", "Se -0.04 5.75 1.68", "W -3.61 -2.05 0.00", "Se -1.54 -2.63 1.53", "Se -1.61 -2.75 -1.64", "W 0.47 -2.01 -0.16", "Se 1.80 -2.87 1.72", "Se 1.91 -3.02 -1.84", "W -5.17 0.86 0.00", "Se -3.36 -0.09 1.62", "Se -3.57 -0.20 -1.83"]}, "run_times": ["relaxation with r²SCAN+rVV10 in our DFT code (3 atoms): 8 s on 8 vCPUs (AMD EPYC).", "starting structures, relaxed by the learned potential PET-MAD-S 1.6 (81 atoms): 41 s on 4 vCPUs (AMD EPYC).", "r²SCAN+rVV10 relaxations in our DFT code, with searches for lower electronic states, 27 runs (81 to 82 atoms): 166 to 822 s each on 16 vCPUs (AMD EPYC, Intel Xeon, Intel Xeon 6975P-C).", "a search for resting places and paths, by the learned potential PET-MAD-S 1.6 (82 atoms): 1,903 s on 8 vCPUs (AMD EPYC).", "r²SCAN+rVV10 climbing elastic band in our DFT code, with a search for lower electronic states at its top, 12 runs (82 atoms): 436 to 3,289 s each on 16 vCPUs (AMD EPYC, Intel Xeon).", "single points in our DFT code, with searches for lower electronic states, by r²SCAN+rVV10, rev-vdW-DF2, RPBE, 5 runs (1 to 82 atoms): 229 to 3,323 s each on 16 vCPUs (AMD EPYC, Intel Xeon, Intel Xeon 6975P-C, Intel Xeon Platinum 8488C).", "HSE06+rVV10 single point in our DFT code, started from r²SCAN+rVV10's, with searches for lower electronic states, 2 runs (82 atoms): 2,833 to 2,956 s each on 16 vCPUs (Intel Xeon).", "HSE06+rVV10 single point in our DFT code, started from r²SCAN+rVV10's, with searches for lower electronic states (82 atoms): 125 s on one H100.", "single points in our DFT code, with searches for lower electronic states, by r²SCAN+rVV10 (81 atoms): 1,172 s on 16 vCPUs (Intel Xeon).", "HSE06+rVV10 single point in our DFT code, started from r²SCAN+rVV10's, with searches for lower electronic states, 2 runs (1 to 81 atoms): 45 to 59 s each on one H200.", "r²SCAN+rVV10 relaxation of the solid metal in our DFT code (1 atoms): 10 s on 8 vCPUs (AMD EPYC)."]}